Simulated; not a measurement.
{"formula": "La2AuGa", "space_group": "Amm2", "property": "magnetic moments under pressure", "method": {"name": "r²SCAN, from cells of slightly less and more volume with the shape and atoms relaxed, at 0 K", "program": "dft", "known_error": "In our tests of r²SCAN on three strongly magnetic metals, the net moment's fall with pressure was within 12% of the measured one in two of them, but three times too small in YFe₂, and in 29 crystals whose d ln m/d ln V was 1 or more, another meta-GGA found no magnetic order in half, and typically differed by a factor of two in the rest."}, "notes": ["The values leave out spin–orbit coupling."], "caution": "The crystal's structure or ground state is in some doubt; see the notes after the results.", "values": {"log_moment_slope_with_log_volume": null, "hydrostatic_bulk_modulus_GPa": 56.7}, "structure": {"cell": {"a": 4.606, "b": 4.205, "c": 11.553}, "sites": [["La", "2a", 0, 0, 0], ["La", "2b", 0.5, 0, 0.2765], ["Au", "2a", 0, 0, 0.7164], ["Ga", "2b", 0.5, 0, 0.5619]], "relaxed_in": "r²SCAN", "starting_structure": "a calculated one from the Open Quantum Materials Database"}, "ground_state": {"method": "r²SCAN", "program": "dft", "energy_above_hull_meV_per_atom": 52, "magnetic_order": "ferromagnetic", "kind_of_order_is_decided_in_this_method": false}, "notes_on_the_results": {"notes": ["With 2% less and more volume (steps of 0.02 in ln V), and the shape and atoms relaxed, in the same magnetic order, the pressure changes by +1.18 and −1.09 GPa, which is a bulk modulus of 56.7 GPa. Each 1% of volume changes a by 0.29%, b by 0.31% and c by 0.40%.", "The moments are too weak for a slope, at 0.041 μB per atom. From the squeezed cell to the stretched one, the integral of the spin density's size is 0.051, 0.041 and 0.027 μB per atom.", "The remaining notes are on the crystal's structure and ground state.", "The magnetic order is undecided, since a rougher run with opposed spins, which are slight within the atomic spheres, ended near or below parallel spins and wasn't followed up. DFT often gives a metal weak moments that the real one lacks, so this one's may not be real."]}, "run_times": {"this_property": ["r²SCAN relaxation in a fixed cell, 8 runs (4 atoms, 1,920 k-points, spin-polarised): from 48 s (1 step) to 2.1 min (4 steps) on 16 vCPUs (AMD EPYC), summing to 9.4 min."]}}